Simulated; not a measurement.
{"material": "amorphous Ge₂₂In₉Te₆₉", "family": "selector and phase-change alloys", "design": {"base": "Te", "second": "Ge", "second_percent": 22, "third": "In", "third_percent": 9, "fourth": null, "fourth_percent": 0}, "nominal_atomic_percent": {"Ge": 22.0, "In": 9.0, "Te": 69.0}, "method": "One cell of this glass, which learned potentials quenched from the melt and DFT then relaxed. One cell's values scatter about the glass's. The melts were cooled under a load, which was chosen to bring six trial glasses near their measured densities. So fast a quench leaves more disorder than a real glass has, and the composition may really crystallise or unmix. VASP then calculated the cells in r²SCAN+rVV10 at one k-point, without spin. A cell counts as relaxed if no force is over 0.15 eV/Å. A learned potential proposes how the ions follow a strain or a field, and directions in which it slides are pinned. That can leave one cell's modulus a fifth too high. The moduli are Voigt's averages, an upper bound. Neighbours are counted within 0.4 Å of the sum of their covalent radii but not across four-membered rings, and their means are over the atoms. The mean bond length averages each kind of bond's median. The formation energy is from the elements' crystals and molecules, whose runs had their own cutoff and k-meshes, with no correction. The electrons' responses are plain r²SCAN's. The spectrum is of independent electrons on a finer mesh, with the empty bands raised by HSE06's shift. Tauc's line is fitted where α is 100,000 to 400,000 per cm. The index is at 1550 nm, from that spectrum alone. The index leaves out the defects' absorption, below the Tauc gap or under 0.25 eV in r²SCAN. A nearly gapless cell's index can be a fifth from the others'.", "check_against_measurements": {"summary": "Against measurements on chalcogenide films and glasses, this method's mean error, and its root-mean-square error in a change, were: density 3% low and 4% (32 cases, and 1 with no value); Young's modulus 14% low and 20% (32 cases); index 7% high and 11% (18 cases); dielectric constant κ 4% high and 24% (8 cases, and 2 with no value); Tauc gap 22% low and 29% (27 cases). Over amorphous materials of all sorts, they were 1% high and 2% for 50 bond lengths, and 1% high and 13% for 53 coordination numbers. Between like materials the Tauc gap did no better than predicting no change. There were too few cases to judge dielectric constant κ. No formation energy or thermal conductivity was compared.", "properties": {"density": {"bar": "met", "least_change_taken_as_resolved": "10%"}, "Young's modulus": {"bar": "missed, with an error in a change of 20%, against a bar of 13% and 44% for predicting no change", "least_change_taken_as_resolved": "22%"}, "refractive index": {"bar": "missed, with an error in a change of 11%, against a bar of 3.5% and 22% for predicting no change", "least_change_taken_as_resolved": "13%"}, "mean bond length": {"bar": "missed, with an error in a change of 2.7% among films, against a bar of 2% and 22% for predicting no change", "least_change_taken_as_resolved": "4%"}, "mean coordination number": {"bar": "missed, with an error in a change of 13% (15% among films), against a bar of 10% and 69% for predicting no change", "least_change_taken_as_resolved": "17%"}}, "failed": {"Tauc gap, between like materials": "an error in a change of 29%, against a bar of 9% and 24% for predicting no change"}}, "atoms_in_the_cell": {"Ge": 22, "In": 10, "Te": 70}, "density_g_per_cm3": 5.547, "youngs_modulus_gpa": 21.597, "mean_coordination": 2.863, "mean_bond_length_angstrom": 2.753, "formation_energy_ev_per_atom": -0.029, "refractive_index": 4.26, "tauc_gap_ev": 0.696, "bulk_modulus_gpa": 18.101, "shear_modulus_gpa": 8.299, "hse06_gap_between_levels_at_gamma_ev": 0.726, "failures": ["It gave no response to a field. Its Born charges missed their sum rule by over 0.1 e an atom, as a stalled run's can, and it is left out."], "structure_from_the_learned_potential": {"cubic_cell_side_angstrom": 15.082, "positions_angstrom": {"Ge": [[10.91, 8.652, 8.236], [6.795, 8.597, 13.807], [4.13, 11.212, 11.766], [6.1, 0.719, 4.355], [2.624, 13.087, 14.155], [2.643, 13.248, 11.498], [8.428, 7.322, 2.202], [13.786, 3.397, 4.483], [7.496, 2.477, 1.242], [13.878, 12.268, 9.877], [5.362, 13.756, 7.73], [4.832, 14.517, 11.238], [9.499, 10.587, 0.712], [10.545, 11.436, 6.388], [7.55, 12.531, 4.613], [4.433, 8.285, 3.604], [4.312, 11.928, 3.866], [7.629, 1.657, 12.652], [5.456, 4.702, 3.774], [0.989, 4.159, 9.647], [8.167, 6.023, 7.764], [3.813, 3.158, 6.846]], "In": [[12.08, 4.285, 8.911], [13.633, 4.914, 0.501], [13.433, 2.575, 12.504], [2.29, 4.339, 13.839], [11.722, 1.236, 1.862], [9.289, 6.871, 11.275], [7.433, 12.909, 13.26], [1.381, 5.579, 2.532], [10.907, 14.126, 13.558], [14.675, 0.52, 9.097]], "Te": [[2.134, 8.157, 5.243], [0.812, 3.237, 0.883], [4.86, 11.537, 14.292], [5.404, 0.953, 9.249], [4.596, 2.324, 2.514], [7.868, 14.296, 6.486], [11.302, 12.352, 10.224], [13.024, 14.552, 3.664], [12.299, 1.522, 10.155], [12.42, 5.04, 13.139], [6.141, 3.615, 11.615], [8.31, 6.392, 13.869], [14.928, 12.669, 1.431], [5.926, 10.69, 5.526], [2.242, 13.115, 4.916], [1.195, 6.902, 13.411], [11.975, 3.992, 2.617], [6.397, 3.027, 5.907], [9.69, 2.565, 5.463], [15.064, 14.059, 11.498], [3.279, 10.567, 8.026], [13.109, 0.566, 14.525], [0.054, 10.104, 10.632], [10.721, 6.274, 7.085], [5.1, 4.105, 14.143], [12.344, 2.473, 6.518], [3.922, 6.367, 1.722], [0.903, 9.14, 8.191], [11.616, 8.285, 10.685], [3.175, 10.274, 2.119], [9.296, 2.61, 14.398], [11.21, 13.832, 7.255], [9.114, 14.879, 11.414], [0.807, 11.172, 14.325], [3.812, 8.766, 11.027], [1.178, 2.602, 11.811], [8.062, 3.519, 8.532], [7.981, 4.75, 2.669], [8.836, 10.287, 13.086], [12.038, 11.627, 12.852], [0.138, 1.191, 4.041], [7.159, 7.546, 9.607], [6.742, 9.151, 1.347], [2.309, 14.255, 1.386], [3.751, 5.905, 7.24], [14.8, 7.497, 0.789], [10.484, 7.474, 0.616], [12.401, 8.621, 2.693], [9.93, 11.821, 3.846], [12.356, 10.866, 1.082], [5.666, 0.196, 13.691], [14.082, 13.337, 7.403], [6.211, 12.3, 10.556], [9.092, 1.015, 3.053], [6.051, 13.346, 2.543], [2.401, 13.059, 8.729], [9.832, 4.126, 10.716], [2.666, 3.288, 4.333], [3.903, 0.105, 5.879], [15.029, 5.653, 4.948], [4.071, 7.842, 13.602], [0.873, 10.262, 3.722], [9.072, 13.456, 0.544], [8.759, 10.133, 7.848], [3.355, 5.276, 9.887], [6.773, 6.934, 5.713], [14.208, 5.941, 9.675], [12.631, 9.898, 6.735], [8.952, 8.265, 4.552], [0.786, 2.526, 7.61]]}}, "structure_relaxed_by_dft": {"cubic_cell_side_angstrom": 15.177, "positions_angstrom": {"Ge": [[11.031, 8.654, 8.162], [6.922, 8.461, 13.884], [4.17, 11.257, 11.782], [6.123, 0.942, 4.442], [2.574, 13.025, 14.151], [2.618, 13.275, 11.55], [8.64, 7.396, 2.13], [13.829, 3.456, 4.681], [7.399, 2.609, 1.15], [14.018, 12.211, 10.194], [5.379, 13.961, 7.698], [4.723, 14.66, 11.216], [10.1, 10.637, 14.818], [10.584, 11.544, 6.395], [7.49, 12.82, 4.68], [4.469, 8.492, 3.542], [4.234, 12.132, 3.919], [7.555, 1.648, 12.64], [5.473, 4.951, 3.657], [1.079, 3.914, 9.835], [8.269, 6.066, 7.688], [3.925, 3.504, 6.911]], "In": [[12.124, 4.353, 8.933], [13.677, 4.852, 0.664], [13.485, 2.497, 12.674], [2.24, 4.44, 13.97], [11.646, 1.173, 2.113], [9.52, 6.854, 11.305], [7.359, 12.977, 13.187], [1.438, 5.765, 2.645], [10.855, 14.357, 13.769], [14.671, 0.461, 9.313]], "Te": [[2.179, 8.342, 5.132], [0.909, 3.364, 1.012], [4.895, 11.577, 14.317], [5.376, 1.031, 9.28], [4.587, 2.519, 2.549], [7.781, 14.652, 6.516], [11.413, 12.312, 10.488], [13.249, 14.643, 3.763], [12.299, 1.418, 10.349], [12.406, 4.905, 13.382], [6.088, 3.641, 11.611], [8.462, 6.309, 13.861], [14.998, 12.613, 1.44], [5.856, 10.965, 5.607], [2.152, 13.298, 4.931], [1.199, 7.041, 13.537], [11.972, 3.941, 2.814], [6.422, 3.309, 5.886], [10.236, 2.006, 5.167], [15.145, 14.073, 11.75], [3.202, 10.626, 8.021], [13.1, 0.561, 14.796], [0.226, 10.073, 10.834], [10.813, 6.295, 6.983], [5.075, 4.107, 14.132], [12.577, 2.479, 6.806], [3.969, 6.565, 1.645], [0.857, 9.162, 8.311], [11.899, 8.184, 10.568], [3.173, 10.494, 2.087], [9.245, 2.48, 14.415], [11.424, 13.735, 7.648], [9.111, 14.905, 11.509], [0.833, 11.045, 14.436], [3.96, 8.795, 11.054], [1.182, 2.497, 12.105], [8.064, 3.563, 8.425], [8.07, 4.848, 2.666], [8.442, 10.203, 12.546], [12.135, 11.766, 13.252], [0.133, 1.347, 4.051], [7.457, 7.669, 9.583], [7.037, 9.253, 1.233], [2.125, 14.514, 1.009], [3.714, 6.16, 7.504], [14.913, 7.487, 0.768], [10.815, 7.369, 0.683], [12.389, 8.452, 2.827], [9.903, 12.124, 3.903], [12.428, 11.093, 1.982], [5.586, 0.182, 13.681], [14.23, 13.213, 7.711], [6.137, 12.474, 10.506], [8.867, 0.939, 2.741], [5.92, 13.649, 2.646], [2.332, 13.118, 8.778], [9.886, 4.098, 10.676], [2.691, 3.522, 4.424], [3.85, 0.196, 5.881], [15.046, 5.713, 5.042], [4.267, 7.871, 13.635], [0.847, 10.47, 3.667], [8.999, 13.145, 0.386], [8.859, 10.156, 7.912], [3.313, 5.283, 10.094], [6.841, 7.094, 5.692], [14.398, 5.74, 9.783], [12.629, 9.917, 6.528], [8.958, 8.445, 4.5], [1.409, 2.011, 8.083]]}}, "run_times": ["melt and quench on a learned NEP in LAMMPS, and an anneal on PET-MAD-S 1.6, 6 runs (98 to 102 atoms): 950 to 1,117 s each on 4 vCPUs (AMD EPYC).", "r²SCAN+rVV10 relaxation in VASP, 6 runs (98 to 102 atoms): 732 to 1,749 s each on 16 vCPUs (AMD EPYC, Intel Xeon).", "r²SCAN response to a field in VASP, 4 runs (98 to 102 atoms): 2,904 to 11,103 s each on 16 vCPUs (AMD EPYC).", "r²SCAN+rVV10 force constants in VASP, 3 runs (98 to 102 atoms): 479 to 725 s each on 16 vCPUs (AMD EPYC, Intel Xeon).", "r²SCAN+rVV10 elastic constants in VASP, 6 runs (98 to 102 atoms): 1,163 to 2,009 s each on 16 vCPUs (AMD EPYC, Intel Xeon).", "HSE06 levels in VASP, 4 runs (98 to 102 atoms): 247 to 376 s each on 16 vCPUs (AMD EPYC).", "r²SCAN optical spectrum in VASP, 4 runs (98 to 102 atoms): 453 to 847 s each on 16 vCPUs (AMD EPYC)."]}